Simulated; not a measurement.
{"material": "amorphous Ga₀.₆Al₀.₄O₁.₅ on 4H-SiC", "family": "amorphous insulators on GaN and silicon carbide", "design": {"channel": "4H-SiC", "host": "Ga", "guest": "Al", "share": 0.4, "nitrogen": 0}, "what": "one cell of amorphous Ga₀.₆Al₀.₄O₁.₅", "formula": "Al20Ga30O75", "method": "Quenched from the melt with the learned potential PET-MAD, which also gave the vibrations, and relaxed with its cell in r²SCAN (our DFT code). The gap with vibrations is from one snapshot, so its difference from the gap at rest is noisy. A gap is at Γ. It passes over one filled level for every 20 anions, and up to as many empty ones that are spread over fewer than ten atoms. The optical permittivity is from r²SCAN in VASP.", "check_against_measurements": {"summary": "Barriers for holes were compared with 18 photoemission values from three groups, mostly of simple oxides on GaN. A change of insulator within one group's values was 0.63 eV off, against 1.03 eV for predicting no change, but among the metal oxides alone it was hardly better than predicting no change. Barriers for electrons failed the same check (1.6 eV off, no better than no change), and oxynitrides, the interface's own dipole and the other properties are unchecked.", "properties": {"barrier for holes": {"bar": "missed, with an error in a change of 0.63 eV, where 0.5 was allowed and predicting no change gives 1.03", "least_change_taken_as_resolved": "0.65 eV"}}, "failed": {"barrier for electrons": "an error in a change of 1.63 eV, against a bar of 0.50 and 1.60 for predicting no change"}}, "known_limit": "Against 12 measured cases on GaN and SiC, ten of this method's conduction edges were within about 0.8 eV, as often high as low. MgO's was about 3 eV too low, and that of an oxide of Al and Ti 1.5 eV too high. So a change in the barrier for electrons between insulators was no better than predicting none.", "caveats": ["By our own rule, a cell is partly crystallised if its cations' strongest Bragg peak is over half a perfect crystal's. Glassy ones have 0.15 to 0.4 of it, and some lie between.", "The hybrid's gaps of these glasses can miss those of real films by about 2 eV either way. Silica's is 9.9 eV against a measured 8.9 (Afanas'ev and Stesmans, 2000), and MgO's barriers on GaN are 2.3 eV for holes and 0.1 for electrons, against a measured 1.2 and 2.8 (Supardan and colleagues, 2019)."], "quench_ps": 14.4, "partly_crystallised": false, "density_g_cm3": 4.044, "optical_permittivity_zz": 2.996, "gap_ev": {"r2scan": 3.037, "hse06": 4.165, "dielectric_dependent_pbe0": 5.736, "dielectric_dependent_pbe0_with_vibrations": 5.477}, "cations": {"Al": {"anions_around": 4.65, "median_bond_angstrom": 1.819}, "Ga": {"anions_around": 4.333, "median_bond_angstrom": 1.88}}, "largest_force_left_ev_angstrom": 0.038, "structure_from_learned_potential": {"lattice_angstrom": [[11.63, 0.0, 0.0], [0.0, 11.63, 0.0], [0.0, 0.0, 11.63]], "sites_fractional": [["O", 0.9514, 0.4438, 0.6715], ["O", 0.9992, 0.1209, 0.0698], ["O", 0.6622, 0.9084, 0.287], ["O", 0.5775, 0.0012, 0.5879], ["Ga", 0.3885, 0.6719, 0.4137], ["Ga", 0.0278, 0.1977, 0.5446], ["Al", 0.1544, 0.6213, 0.0409], ["Ga", 0.7007, 0.4094, 0.9463], ["O", 0.4255, 0.436, 0.204], ["O", 0.3357, 0.9271, 0.9158], ["Ga", 0.711, 0.6738, 0.0836], ["Ga", 0.8741, 0.2186, 0.0109], ["Ga", 0.4657, 0.7548, 0.157], ["O", 0.0728, 0.8925, 0.7848], ["O", 0.0935, 0.4467, 0.2448], ["O", 0.7182, 0.2553, 0.011], ["O", 0.571, 0.6406, 0.6289], ["Al", 0.6254, 0.3778, 0.6656], ["Ga", 0.9745, 0.8184, 0.9042], ["Al", 0.0988, 0.4399, 0.6208], ["O", 0.8632, 0.929, 0.8644], ["Ga", 0.3492, 0.1713, 0.1256], ["Al", 0.4213, 0.4198, 0.3534], ["Al", 0.7505, 0.908, 0.1605], ["O", 0.033, 0.1198, 0.4126], ["Al", 0.1175, 0.4462, 0.396], ["Ga", 0.1238, 0.6464, 0.7635], ["Al", 0.9315, 0.7338, 0.1793], ["O", 0.5769, 0.6264, 0.1584], ["O", 0.8644, 0.4189, 0.8897], ["O", 0.4796, 0.4187, 0.6316], ["O", 0.0142, 0.0655, 0.6517], ["O", 0.744, 0.5625, 0.979], ["Al", 0.6204, 0.0256, 0.7332], ["O", 0.1207, 0.9214, 0.2468], ["Ga", 0.4644, 0.3907, 0.8634], ["O", 0.6377, 0.866, 0.7559], ["O", 0.2248, 0.1083, 0.8482], ["Al", 0.6223, 0.1308, 0.0092], ["Ga", 0.1104, 0.9324, 0.6334], ["O", 0.3442, 0.6424, 0.5606], ["O", 0.769, 0.7471, 0.2171], ["O", 0.3823, 0.7229, 0.7543], ["Ga", 0.5484, 0.0192, 0.2274], ["Ga", 0.0365, 0.9766, 0.1234], ["Ga", 0.9011, 0.0568, 0.7666], ["Ga", 0.6258, 0.5613, 0.5011], ["O", 0.4322, 0.8489, 0.5688], ["Ga", 0.9744, 0.3369, 0.8052], ["O", 0.1548, 0.7433, 0.6366], ["O", 0.9763, 0.6735, 0.8203], ["O", 0.763, 0.0743, 0.6921], ["O", 0.4788, 0.9141, 0.1271], ["O", 0.8982, 0.7227, 0.019], ["O", 0.089, 0.8973, 0.9956], ["O", 0.103, 0.5558, 0.5022], ["O", 0.7194, 0.6251, 0.3943], ["O", 0.3028, 0.7893, 0.148], ["Ga", 0.2544, 0.433, 0.1968], ["O", 0.4684, 0.0563, 0.7509], ["Ga", 0.4605, 0.2657, 0.5693], ["Al", 0.3579, 0.6598, 0.8868], ["Ga", 0.8729, 0.5921, 0.3581], ["O", 0.4941, 0.7484, 0.3216], ["O", 0.6171, 0.2402, 0.6068], ["O", 0.9119, 0.4566, 0.4201], ["O", 0.678, 0.0492, 0.1251], ["Al", 0.1841, 0.7837, 0.2393], ["O", 0.4924, 0.535, 0.4174], ["O", 0.2714, 0.4459, 0.3596], ["O", 0.1039, 0.3388, 0.5013], ["O", 0.44, 0.6678, 0.0112], ["O", 0.27, 0.9402, 0.6622], ["O", 0.7393, 0.0775, 0.4275], ["Ga", 0.1835, 0.9568, 0.8764], ["O", 0.0879, 0.7071, 0.1516], ["O", 0.1038, 0.3162, 0.922], ["O", 0.2739, 0.5405, 0.0857], ["Ga", 0.3281, 0.9278, 0.0744], ["Al", 0.4139, 0.0004, 0.615], ["O", 0.7195, 0.453, 0.5762], ["O", 0.9767, 0.7135, 0.3577], ["Al", 0.4693, 0.5314, 0.0913], ["O", 0.1757, 0.5049, 0.7309], ["O", 0.2469, 0.0597, 0.088], ["O", 0.0979, 0.2866, 0.7018], ["O", 0.4615, 0.1592, 0.2288], ["Ga", 0.7507, 0.1555, 0.555], ["Al", 0.4023, 0.1349, 0.3818], ["Al", 0.981, 0.4655, 0.1477], ["O", 0.6882, 0.8292, 0.0334], ["Ga", 0.1389, 0.0149, 0.3786], ["Al", 0.6574, 0.7593, 0.3401], ["Al", 0.4301, 0.5817, 0.6735], ["Al", 0.6348, 0.9736, 0.4452], ["O", 0.888, 0.571, 0.1982], ["O", 0.9035, 0.8994, 0.1612], ["O", 0.6212, 0.3733, 0.8121], ["Ga", 0.709, 0.8946, 0.8945], ["Al", 0.3095, 0.785, 0.6373], ["O", 0.2372, 0.7182, 0.3657], ["O", 0.365, 0.2761, 0.8241], ["Ga", 0.3838, 0.0921, 0.8742], ["O", 0.108, 0.8877, 0.4812], ["O", 0.2366, 0.2857, 0.1308], ["O", 0.4495, 0.2863, 0.4125], ["O", 0.2715, 0.0832, 0.3398], ["O", 0.8732, 0.2563, 0.5646], ["Al", 0.8656, 0.4074, 0.5522], ["Ga", 0.2069, 0.2632, 0.814], ["O", 0.4666, 0.1498, 0.0005], ["O", 0.6618, 0.8237, 0.4826], ["O", 0.3789, 0.134, 0.5467], ["Ga", 0.1045, 0.7159, 0.4704], ["O", 0.4078, 0.5289, 0.8181], ["O", 0.5042, 0.0207, 0.3813], ["Ga", 0.905, 0.576, 0.932], ["Ga", 0.0959, 0.2502, 0.0665], ["Ga", 0.5801, 0.8052, 0.6183], ["O", 0.2054, 0.6768, 0.9065], ["O", 0.6519, 0.0458, 0.8883], ["O", 0.9106, 0.1915, 0.8557], ["O", 0.0354, 0.5281, 0.0191], ["O", 0.951, 0.3239, 0.1056], ["O", 0.536, 0.4286, 0.0008]]}, "structure_after_r2scan": {"lattice_angstrom": [[11.208, -0.016, 0.273], [-0.016, 11.51, 0.153], [0.273, 0.153, 12.203]], "sites_fractional": [["O", 0.9581, 0.4464, 0.6714], ["O", 0.9955, 0.1187, 0.0664], ["O", 0.6796, 0.924, 0.2822], ["O", 0.5871, 0.022, 0.5844], ["Ga", 0.3979, 0.665, 0.4179], ["Ga", 0.0189, 0.1896, 0.5334], ["Al", 0.1554, 0.6206, 0.0459], ["Ga", 0.6943, 0.4112, 0.944], ["O", 0.4241, 0.4317, 0.2036], ["O", 0.3464, 0.9181, 0.9215], ["Ga", 0.6733, 0.6758, 0.0744], ["Ga", 0.872, 0.2155, 0.0088], ["Ga", 0.453, 0.7607, 0.1963], ["O", 0.0858, 0.8848, 0.7823], ["O", 0.0838, 0.4422, 0.2533], ["O", 0.7131, 0.2529, 0.998], ["O", 0.5816, 0.6435, 0.6171], ["Al", 0.6118, 0.3953, 0.6672], ["Ga", 0.9786, 0.817, 0.8947], ["Al", 0.1135, 0.4348, 0.6223], ["O", 0.8653, 0.9273, 0.8519], ["Ga", 0.3033, 0.1398, 0.1845], ["Al", 0.4255, 0.4186, 0.3454], ["Al", 0.7474, 0.9075, 0.1446], ["O", 0.0203, 0.1167, 0.4077], ["Al", 0.1062, 0.439, 0.4024], ["Ga", 0.1414, 0.6532, 0.7656], ["Al", 0.9165, 0.7309, 0.1451], ["O", 0.5428, 0.6289, 0.1639], ["O", 0.8649, 0.4232, 0.8881], ["O", 0.4573, 0.4216, 0.6284], ["O", 0.0203, 0.0695, 0.6499], ["O", 0.7401, 0.5565, 0.9971], ["Al", 0.622, 0.0273, 0.7288], ["O", 0.1086, 0.9153, 0.2537], ["Ga", 0.4625, 0.3904, 0.873], ["O", 0.6425, 0.8672, 0.7453], ["O", 0.2267, 0.1018, 0.8571], ["Al", 0.6191, 0.1238, 0.9977], ["Ga", 0.1144, 0.9326, 0.633], ["O", 0.3478, 0.6512, 0.5584], ["O", 0.75, 0.7472, 0.1966], ["O", 0.3479, 0.7118, 0.7492], ["Ga", 0.5532, 0.0267, 0.2277], ["Ga", 0.0524, 0.972, 0.1155], ["Ga", 0.9011, 0.0644, 0.7652], ["Ga", 0.6331, 0.5694, 0.4947], ["O", 0.4485, 0.8572, 0.578], ["Ga", 0.9751, 0.3403, 0.8039], ["O", 0.1519, 0.7468, 0.6323], ["O", 0.9855, 0.665, 0.8202], ["O", 0.7661, 0.0853, 0.6897], ["O", 0.4736, 0.9139, 0.1473], ["O", 0.896, 0.7212, 0.0021], ["O", 0.09, 0.8922, 0.9867], ["O", 0.1204, 0.5446, 0.5081], ["O", 0.7385, 0.6418, 0.3951], ["O", 0.2938, 0.7781, 0.16], ["Ga", 0.2505, 0.4217, 0.2047], ["O", 0.4662, 0.0586, 0.7481], ["Ga", 0.4557, 0.2717, 0.5616], ["Al", 0.365, 0.6577, 0.8815], ["Ga", 0.896, 0.6012, 0.3575], ["O", 0.5083, 0.7574, 0.3389], ["O", 0.6079, 0.255, 0.6132], ["O", 0.9293, 0.4638, 0.4276], ["O", 0.6799, 0.0479, 0.1103], ["Al", 0.1566, 0.7666, 0.2574], ["O", 0.4996, 0.5307, 0.412], ["O", 0.2672, 0.4336, 0.3594], ["O", 0.1059, 0.3287, 0.5106], ["O", 0.4508, 0.6622, 0.9915], ["O", 0.2749, 0.943, 0.6621], ["O", 0.7415, 0.1048, 0.4273], ["Ga", 0.1945, 0.9463, 0.8721], ["O", 0.0792, 0.7082, 0.147], ["O", 0.1055, 0.3193, 0.9283], ["O", 0.2743, 0.5339, 0.0923], ["Ga", 0.3315, 0.9124, 0.0713], ["Al", 0.4202, 0.0083, 0.6172], ["O", 0.7199, 0.458, 0.5725], ["O", 0.0191, 0.7089, 0.3652], ["Al", 0.4467, 0.5338, 0.0851], ["O", 0.2098, 0.5182, 0.7056], ["O", 0.2298, 0.036, 0.0994], ["O", 0.1154, 0.3032, 0.7173], ["O", 0.4544, 0.1589, 0.2288], ["Ga", 0.7389, 0.166, 0.5579], ["Al", 0.4055, 0.1389, 0.3848], ["Al", 0.9736, 0.4626, 0.1558], ["O", 0.6804, 0.8302, 0.0203], ["Ga", 0.1261, 0.0071, 0.3754], ["Al", 0.6726, 0.7763, 0.3411], ["Al", 0.371, 0.5562, 0.6768], ["Al", 0.6426, 0.9905, 0.4437], ["O", 0.8895, 0.5789, 0.2076], ["O", 0.9054, 0.8927, 0.1426], ["O", 0.6218, 0.3889, 0.8078], ["Ga", 0.7049, 0.8898, 0.8827], ["Al", 0.3163, 0.7905, 0.6314], ["O", 0.2503, 0.7134, 0.3664], ["O", 0.3728, 0.2711, 0.8305], ["Ga", 0.3934, 0.0955, 0.8785], ["O", 0.1249, 0.8924, 0.4857], ["O", 0.2207, 0.2738, 0.1456], ["O", 0.4593, 0.2869, 0.4097], ["O", 0.264, 0.0968, 0.3349], ["O", 0.8717, 0.2623, 0.5667], ["Al", 0.8724, 0.4144, 0.5578], ["Ga", 0.2106, 0.2579, 0.8264], ["O", 0.4653, 0.1355, 0.0009], ["O", 0.679, 0.8418, 0.4766], ["O", 0.3741, 0.1355, 0.5406], ["Ga", 0.1264, 0.7059, 0.4833], ["O", 0.4053, 0.5243, 0.8175], ["O", 0.5065, 0.0221, 0.3807], ["Ga", 0.9078, 0.5722, 0.9357], ["Ga", 0.0886, 0.2542, 0.0663], ["Ga", 0.5986, 0.8022, 0.6113], ["O", 0.2059, 0.6664, 0.9123], ["O", 0.6508, 0.0425, 0.8785], ["O", 0.9142, 0.1922, 0.8555], ["O", 0.032, 0.5263, 0.0305], ["O", 0.937, 0.3247, 0.1064], ["O", 0.5272, 0.4273, 0.0021]]}, "run_times": ["r²SCAN and HSE06 on the channel's crystal in our DFT code (8 atoms): 8 s on 16 vCPUs (Intel Xeon).", "melt, quench and vibrations of the glass with PET-MAD, 6 runs (125 atoms): 1,431 to 3,516 s each on 4 vCPUs (AMD EPYC, Intel Xeon).", "r²SCAN relaxation of the glass in our DFT code, 6 runs (125 atoms): 185 to 654 s each on 16 vCPUs (AMD EPYC, Intel Xeon).", "levels of the glass in our DFT code, once with HSE06 and twice with dielectric-dependent PBE0, 6 runs (125 atoms): 289 to 630 s each on 16 vCPUs (AMD EPYC, Intel Xeon).", "melt and quench of the insulator on the channel with PET-MAD, 10 runs (295 atoms): 761 to 2,225 s each on 16 vCPUs (AMD EPYC, Intel Xeon).", "r²SCAN relaxation of the stack in our DFT code, 10 runs (391 atoms): 231 to 528 s each on 16 vCPUs (Intel Xeon)."]}